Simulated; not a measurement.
{"formula": "Ba3Zr2O6", "space_group": "I4/mmm", "property": "electric field gradients and quadrupole couplings", "method": {"name": "r²SCAN", "program": "dft", "known_error": "In our tests on 74 crystals, 83 quadrupole couplings of various elements lay typically 10% from the measured ones, and within 25% four times in five, though small ones can be far off."}, "notes": ["The gradients are for atoms at rest. Vzz is the tensor's principal value of largest size. A coupling is the size of eQVzz/h, for the isotope's tabulated quadrupole moment Q (Stone, IAEA, INDC(NDS)-0833, 2021). A site's number counts its element's sites in the structure's order."], "caution": "Some of these results are doubtful; see the notes after them.", "values": {"sites": {"Ba1": {"Vzz_1e21_V_per_m2": -2.5, "asymmetry": 0.0, "isotope": "137Ba", "quadrupole_coupling_size_MHz": 14.3, "highest_NQR_line_MHz": 7.14}, "Ba2": {"Vzz_1e21_V_per_m2": -8.26, "asymmetry": 0.0, "isotope": "137Ba", "quadrupole_coupling_size_MHz": 47.1, "highest_NQR_line_MHz": 23.6}, "Zr": {"Vzz_1e21_V_per_m2": 8.2, "asymmetry": 0.0, "isotope": "91Zr", "quadrupole_coupling_size_MHz": 34.9, "highest_NQR_line_MHz": 10.5}, "O1": {"Vzz_1e21_V_per_m2": -1.51, "asymmetry": 0.0, "Vzz_axis": "along c (towards a neighbouring Zr)", "isotope": "17O", "quadrupole_coupling_size_MHz": 0.935, "highest_NQR_line_MHz": 0.281}, "O2": {"Vzz_1e21_V_per_m2": 1.49, "asymmetry": 0.96, "Vzz_axis": "along c", "isotope": "17O", "quadrupole_coupling_size_MHz": 0.922, "highest_NQR_line_MHz": 0.246}}}, "structure": {"cell": {"a": 4.203, "c": 21.798}, "sites": [["Ba", "2a", 0, 0, 0], ["Ba", "4e", 0, 0, 0.185], ["Zr", "4e", 0, 0, 0.402], ["O", "4e", 0, 0, 0.3066], ["O", "8g", 0, 0.5, 0.0953]], "relaxed_in": "r²SCAN", "starting_structure": "a calculated one from the Alexandria database"}, "ground_state": {"method": "r²SCAN", "program": "dft", "energy_above_hull_meV_per_atom": 102, "magnetic_order": "none"}, "notes_on_the_results": {"notes": ["By Löwdin's projections, O1's p orbital along the axis of Vzz holds 1.66 electrons, and the two across it 1.66 each on average; O2's p orbital along the axis of Vzz holds 1.65 electrons, and the two across it 1.66 each on average. These counts move charge from anions to cations, so they compare only between sites with like neighbours, and to about 0.03 electron. In our tests an imbalance of under 0.2 electron followed the gradient poorly.", "At Ba1, Ba2 and Zr, a coarser mesh of k-points may change the gradient by up to a quarter, or by 0.04 × 10²¹ V/m² where it is small.", "Where the asymmetry is near 1, Vzz's sign and axis say little.", "The remaining notes are on the crystal's structure and ground state.", "The ground state's bands, in r²SCAN, touch or overlap only slightly, and that functional can close a real gap."]}, "run_times": {"this_property": ["r²SCAN single point with electric field gradients (11 atoms, 1,125 k-points): 7 s on 16 vCPUs (AMD EPYC).", "r²SCAN single point with electric field gradients (11 atoms, 576 k-points): 13 s on 4 vCPUs (AMD EPYC).", "r²SCAN single point (11 atoms, 576 k-points): 20 s on 4 vCPUs (AMD EPYC).", "Together these used 4.1 vCPU-minutes."]}}